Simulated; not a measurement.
{"formula": "AgCu2PS4", "space_group": "I-42m", "property": "quasiparticle band gap", "method": {"name": "G₀W₀ from r²SCAN with the DFT code's correction for the incomplete basis, without phonons or spin–orbit coupling, but for the values that name the coupling", "program": "The DFT code, with the basis correction from", "known_error": "In our tests on 40 compounds of Cu, G₀W₀ from r²SCAN with the basis correction and the self-energy's diagonal alone missed 26 measured band gaps by 0.3 eV on average (by 14% in the median) and by 0.8 at worst, and was too wide in 6 and too narrow in 20. It lay from 0.19 eV below to 0.78 eV above the 14 measured optical gaps, which excitons can lower, and differed from them by 7% in the median. Spin–orbit coupling was included in those tests."}, "notes": ["For the gap with spin–orbit coupling, each band edge is moved as the coupling moves it in r²SCAN.", "Coordinates of k are in the reciprocal axes of the conventional cell."], "caution": "Some of these results are doubtful; see the notes after them.", "structure": {"cell": {"a": 5.503, "c": 9.73}, "sites": [["Ag", "2a", 0, 0, 0], ["Cu", "4d", 0, 0.5, 0.25], ["P", "2b", 0, 0, 0.5], ["S", "8i", 0.2139, 0.2139, 0.3722]], "relaxed_in": "r²SCAN", "starting_structure": "a calculated one from the Alexandria database"}, "values": {"band_gap_eV": 2.45, "gap_type": "direct, or nearly so", "valence_top_at": "Γ", "conduction_bottom_at": "Γ", "least_direct_gap_eV": 2.45, "numerical_error_eV": 0.25, "quasiparticle_weight_at_valence_top": 0.72, "quasiparticle_weight_at_conduction_bottom": 0.78, "gap_between_the_same_states_in_r²SCAN_eV": 1.63, "gap_between_the_same_states_with_bare_exchange_eV": 11.0, "band_gap_with_spin_orbit_eV": 2.43, "least_direct_gap_with_spin_orbit_eV": 2.43}, "ground_state": {"method": "r²SCAN", "program": "dft", "energy_above_hull_meV_per_atom": 0, "band_gap_eV": 1.63, "magnetic_order": "none"}, "notes_on_the_results": {"notes": ["Other k-points, in another valley or along a flat band, lie so near an edge in energy that whether the gap is direct is too close to tell. Taken at face value, the valence band is about as high at the zone-boundary point k = (0.5, 0.5, 0) as at Γ.", "In r²SCAN the valence-band top is at the zone-boundary point k = (0.5, 0.5, 0), where G₀W₀'s band is too near its own top to tell which is higher.", "On 32 k-points, with the screening and the empty bands cut off at 100 eV, G₀W₀'s gap is an unconverged 2.07 eV between the final edge states. Extrapolating the mesh, from 16 and 32 points, changes that by +0.02 eV. The DFT code's own correction for the incomplete basis, taken from two further runs on that finer mesh, one without it and one with it and with the program's own choice of bands and screening cutoff, changes it by +0.36 eV. The numerical error is about ±0.25 eV, mostly from the basis. The basis's share of that error isn't measured for this crystal, but is taken as 40% of the correction, and at least 0.25 eV.", "The compact d levels of Ag and Cu converge very slowly with the basis in GW, so where they form a band edge, the gap rests on the DFT code's correction for that basis, and may be off by a few tenths of an eV.", "Spin–orbit coupling changes r²SCAN's gap by under 0.02 eV.", "As is usual, this G₀W₀ takes only the self-energy's diagonal, and linearises the quasiparticle equation. The weights Z are from the runs without the basis correction.", "The DFT code gives the quasiparticle levels and their correction for the basis, and our own scripts extrapolate them in k-points and interpolate them onto a denser mesh of k-points."]}, "run_times": {"this_property": ["G₀W₀@r²SCAN quasiparticle energies with their ground state, 2 runs (8 atoms, 378 bands, 100 eV screening cutoff): 17 s (16 k-points) and 34 s (32 k-points) on 4 vCPUs (Intel Xeon).", "r²SCAN single point with band energies (8 atoms, 75 k-points, bands at 4 k-points): 5 s on 4 vCPUs (Intel Xeon).", "G₀W₀@r²SCAN quasiparticle energies without the basis correction, with their ground state (8 atoms, 32 k-points, 378 bands, 100 eV screening cutoff): 48 s on 4 vCPUs (Intel Xeon).", "G₀W₀@r²SCAN quasiparticle energies with the basis correction, with their ground state (8 atoms, 32 k-points, 246 bands, 101 eV screening cutoff): 52 s on 4 vCPUs (Intel Xeon).", "r²SCAN+SOC single point with band energies (8 atoms, 75 k-points, with a search for the band edges over many further k-points): 9 s on 16 vCPUs (Intel Xeon).", "Together these used 13 vCPU-minutes."]}}